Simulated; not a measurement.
{"material": "amorphous Ga₂Zr₂O₇ on Si", "family": "amorphous insulators on silicon, germanium and other cubic channels", "design": {"channel": "Si", "host": "Ga", "guest": "Zr", "share": 0.5, "nitrogen": 0}, "what": "one periodic stack of amorphous Ga₂Zr₂O₇ and Si(001), with two interfaces", "formula": "Ga22Zr22O93Si88", "method": "A stack is periodic, with two abrupt interfaces on Si(001), and has no native oxide, interlayer, hydrogen or fixed charge. The insulator has just enough extra anions to take the electrons of the faces' cut bonds. The insulator was melted and quenched between the faces by the learned potential PET-MAD, with every mass set to 25 u, under restraints that keep the channel whole, its back bonds free of anions, the anions apart and the film unpolarised. Then r²SCAN relaxed it for up to about eight steps at one k-point, with the channel's inner planes held, and lined up the two sides by the potentials at their atoms. The insulator's edges are medians over 6 cells of the glass alone, which PET-MAD quenched and r²SCAN relaxed. They are from PBE0 with 1/ε∞ of exact exchange, in one snapshot of PET-MAD's zero-point and 300 K vibrations. The channel's edges are HSE06's at r²SCAN's lattice, with the valence edge raised as spin–orbit coupling raises r²SCAN's. The code is our DFT code, but for the channel's lattice and spin–orbit shift and the glass's ε∞, which are VASP's.", "check_against_measurements": {"summary": "This method failed its check, against internal photoemission from one group on 12 channels and photoemission from seven groups on silicon. Between channels, a change in the insulator's conduction edge over the channel's valence edge was 0.68 eV off (root mean square), where 0.5 was allowed and predicting no change gives 0.70. A change of insulator was 0.69 eV off for electrons, against 0.64, and 0.87 for holes, against 0.92. Without silica, both were about twice as far off as predicting no change. Against internal photoemission, the conduction edges of insulators other than silica lay 0.5 eV too low on silicon, on average, and 0.5 eV too high on germanium. Barriers for holes were 0.7 eV too high on average, and Al₂O₃'s and HfO₂'s on silicon 0.9 to 2.3 eV too high. Nine of the alloy channels weren't compared, SiGe among them. The channel's gap, which the barrier for electrons subtracts, is unchecked, as are the density, the permittivity and the bonds.", "properties": {}}, "caveats": ["The potential feels no long-range field, and it sets where the ions near the interface end up, and so the interface's dipole. Melting eight pairs again in r²SCAN moved their mean barriers by up to 0.7 eV, and the standard errors leave that out.", "A stack has a gap if r²SCAN gives it over 0.3 eV at its one k-point. The others are averaged in, and the mean is unsound if they are the majority.", "By our own rule, a cell is partly crystallised if its cations' strongest Bragg peak is over half a perfect crystal's. Glassy ones have 0.15 to 0.4 of it, and some lie between.", "The hybrid's gaps of these glasses can miss those of real films by about 2 eV either way. Silica's is 9.9 eV against a measured 8.9 (Afanas'ev and Stesmans, 2000)."], "against_photoemission": "This very pair wasn't compared. In the check's ZrO₂ on Si, the insulator's conduction edge over the channel's valence edge is 0.57 eV below the median of 3 series of measurements (whose values span 1.0 eV), and the barrier for holes is 0.30 eV above the median of 3 series of measurements (whose values span 0.6 eV). This design may miss by another amount.", "this_stack": {"electron_barrier_ev": 0.563, "hole_barrier_ev": 3.97, "r2scan_gap_at_one_k_point_ev": 1.045}, "mean_of_all_stacks": {"electron_barrier_ev": 0.515, "hole_barrier_ev": 4.017, "percent_with_a_gap": 90.0}, "partly_crystallised": false, "strongest_bragg_peak_of_the_cations": 0.256, "mean_atom_of_the_channel_faces": {"bonds_to_insulator_anions": 2.0, "bonds_to_insulator_cations": 0.0, "bonds_along_the_face": 0.0, "share_with_under_four_bonds": 0.0}, "largest_force_left_ev_angstrom": 0.088, "quench_ps": 14.1, "structure_from_learned_potential": {"lattice_angstrom": [[10.88, 0.0, 0.0], [0.0, 10.88, 0.0], [0.0, 0.0, 31.129]], "sites_fractional": [["Si", 0.0219, 0.0165, 0.4313], ["Si", 0.2348, 0.218, 0.4427], ["Si", 0.0146, 0.5217, 0.4341], ["Si", 0.2229, 0.7263, 0.4406], ["Si", 0.5138, 0.0143, 0.4418], ["Si", 0.7251, 0.2223, 0.4409], ["Si", 0.5289, 0.504, 0.44], ["Si", 0.724, 0.7229, 0.4378], ["Si", 0.13, 0.3704, 0.3977], ["Si", 0.3763, 0.1215, 0.3956], ["Si", 0.1307, 0.8699, 0.3919], ["Si", 0.3779, 0.6203, 0.3995], ["Si", 0.6286, 0.3678, 0.3938], ["Si", 0.8713, 0.1254, 0.3942], ["Si", 0.6159, 0.869, 0.3959], ["Si", 0.8744, 0.6304, 0.3919], ["Si", 0.9997, 0.2521, 0.3513], ["Si", 0.2538, 0.9994, 0.3497], ["Si", 0.9995, 0.7528, 0.3485], ["Si", 0.2531, 0.4974, 0.3525], ["Si", 0.4979, 0.2484, 0.3505], ["Si", 0.7467, 0.9949, 0.3514], ["Si", 0.4936, 0.7466, 0.3512], ["Si", 0.7511, 0.4979, 0.35], ["Si", 0.125, 0.125, 0.3058], ["Si", 0.375, 0.375, 0.3058], ["Si", 0.125, 0.625, 0.3058], ["Si", 0.375, 0.875, 0.3058], ["Si", 0.625, 0.125, 0.3058], ["Si", 0.875, 0.375, 0.3058], ["Si", 0.625, 0.625, 0.3058], ["Si", 0.875, 0.875, 0.3058], ["Si", 0.0, 0.0, 0.2621], ["Si", 0.25, 0.25, 0.2621], ["Si", 0.0, 0.5, 0.2621], ["Si", 0.25, 0.75, 0.2621], ["Si", 0.5, 0.0, 0.2621], ["Si", 0.75, 0.25, 0.2621], ["Si", 0.5, 0.5, 0.2621], ["Si", 0.75, 0.75, 0.2621], ["Si", 0.125, 0.375, 0.2184], ["Si", 0.375, 0.125, 0.2184], ["Si", 0.125, 0.875, 0.2184], ["Si", 0.375, 0.625, 0.2184], ["Si", 0.625, 0.375, 0.2184], ["Si", 0.875, 0.125, 0.2184], ["Si", 0.625, 0.875, 0.2184], ["Si", 0.875, 0.625, 0.2184], ["Si", 0.0, 0.25, 0.1748], ["Si", 0.25, 0.0, 0.1748], ["Si", 0.0, 0.75, 0.1748], ["Si", 0.25, 0.5, 0.1748], ["Si", 0.5, 0.25, 0.1748], ["Si", 0.75, 0.0, 0.1748], ["Si", 0.5, 0.75, 0.1748], ["Si", 0.75, 0.5, 0.1748], ["Si", 0.125, 0.125, 0.1311], ["Si", 0.375, 0.375, 0.1311], ["Si", 0.125, 0.625, 0.1311], ["Si", 0.375, 0.875, 0.1311], ["Si", 0.625, 0.125, 0.1311], ["Si", 0.875, 0.375, 0.1311], ["Si", 0.625, 0.625, 0.1311], ["Si", 0.875, 0.875, 0.1311], ["Si", 0.0002, 0.0006, 0.0848], ["Si", 0.2512, 0.251, 0.0855], ["Si", 0.0056, 0.4946, 0.0894], ["Si", 0.2483, 0.7555, 0.0864], ["Si", 0.499, 0.0041, 0.0889], ["Si", 0.7469, 0.2514, 0.0857], ["Si", 0.5005, 0.5004, 0.0846], ["Si", 0.7515, 0.7489, 0.0873], ["Si", 0.1263, 0.3778, 0.0417], ["Si", 0.3829, 0.1286, 0.0424], ["Si", 0.1317, 0.8841, 0.039], ["Si", 0.3741, 0.6314, 0.0426], ["Si", 0.6298, 0.38, 0.0385], ["Si", 0.8698, 0.1237, 0.0413], ["Si", 0.6249, 0.8811, 0.0466], ["Si", 0.8836, 0.6194, 0.0476], ["Si", 0.9848, 0.2623, 0.9998], ["Si", 0.2911, 0.9858, 0.9951], ["Si", 0.0125, 0.7351, 0.0031], ["Si", 0.2223, 0.5359, 0.9995], ["Si", 0.5206, 0.2355, 0.9956], ["Si", 0.7186, 0.0193, 0.9976], ["Si", 0.4904, 0.7747, 0.0021], ["Si", 0.7922, 0.4796, 0.9988], ["O", 0.4036, 0.8608, 0.8524], ["O", 0.9083, 0.7066, 0.8892], ["O", 0.8824, 0.6054, 0.5508], ["Ga", 0.0637, 0.0659, 0.7565], ["Zr", 0.0087, 0.7261, 0.7697], ["O", 0.7397, 0.4794, 0.8628], ["O", 0.2442, 0.4535, 0.8526], ["O", 0.5845, 0.4315, 0.7854], ["O", 0.64, 0.4507, 0.6322], ["O", 0.8524, 0.799, 0.7339], ["O", 0.1219, 0.1185, 0.4499], ["Ga", 0.3256, 0.7311, 0.6341], ["O", 0.5188, 0.7585, 0.5268], ["O", 0.4597, 0.9686, 0.4876], ["Zr", 0.9744, 0.8649, 0.8675], ["Zr", 0.7717, 0.91, 0.6156], ["Zr", 0.3676, 0.433, 0.9031], ["O", 0.0399, 0.6945, 0.7056], ["Zr", 0.0507, 0.8693, 0.6661], ["O", 0.4848, 0.2516, 0.65], ["O", 0.9264, 0.0441, 0.7945], ["O", 0.2537, 0.7885, 0.4864], ["O", 0.1543, 0.014, 0.6281], ["O", 0.7323, 0.9905, 0.5517], ["Zr", 0.7741, 0.1804, 0.5494], ["Zr", 0.7539, 0.7356, 0.9397], ["Ga", 0.5198, 0.3871, 0.5362], ["O", 0.1262, 0.9685, 0.8869], ["O", 0.7383, 0.5711, 0.7107], ["O", 0.4735, 0.4512, 0.7129], ["Zr", 0.9341, 0.3653, 0.7543], ["Zr", 0.589, 0.5875, 0.7452], ["O", 0.237, 0.431, 0.6444], ["O", 0.3078, 0.6756, 0.699], ["Zr", 0.0445, 0.9563, 0.5312], ["Zr", 0.9107, 0.1815, 0.8395], ["O", 0.5563, 0.0632, 0.879], ["Zr", 0.2408, 0.9404, 0.8354], ["O", 0.4579, 0.6288, 0.6205], ["O", 0.0801, 0.9202, 0.7283], ["O", 0.6232, 0.1293, 0.9819], ["Ga", 0.8707, 0.1451, 0.6879], ["O", 0.3443, 0.1051, 0.8472], ["O", 0.1078, 0.8186, 0.8198], ["Zr", 0.6567, 0.3418, 0.8386], ["O", 0.3874, 0.8732, 0.9847], ["O", 0.2973, 0.2421, 0.4897], ["Zr", 0.8004, 0.372, 0.6337], ["O", 0.1434, 0.5429, 0.5668], ["O", 0.2865, 0.4881, 0.9557], ["O", 0.2204, 0.0057, 0.5345], ["O", 0.3361, 0.8312, 0.5796], ["O", 0.357, 0.9195, 0.7744], ["O", 0.079, 0.4412, 0.7155], ["O", 0.6247, 0.1138, 0.4528], ["Ga", 0.8105, 0.7038, 0.6869], ["O", 0.6783, 0.7437, 0.8793], ["O", 0.4025, 0.0973, 0.5825], ["O", 0.9943, 0.2538, 0.641], ["Ga", 0.0745, 0.3957, 0.6585], ["Ga", 0.6705, 0.8446, 0.5262], ["O", 0.7448, 0.1887, 0.6163], ["Zr", 0.8063, 0.6329, 0.8384], ["O", 0.6975, 0.7663, 0.5799], ["Ga", 0.2333, 0.4145, 0.5833], ["O", 0.9307, 0.4698, 0.4726], ["O", 0.1549, 0.7421, 0.6324], ["O", 0.0006, 0.1917, 0.7257], ["Ga", 0.4653, 0.3335, 0.7583], ["O", 0.7371, 0.9561, 0.9488], ["Ga", 0.314, 0.9754, 0.6096], ["O", 0.1158, 0.6357, 0.9848], ["O", 0.9676, 0.9503, 0.4742], ["O", 0.4134, 0.644, 0.7882], ["O", 0.6343, 0.9262, 0.8034], ["O", 0.9919, 0.8284, 0.569], ["O", 0.2719, 0.2567, 0.8993], ["O", 0.8254, 0.3171, 0.697], ["Ga", 0.5416, 0.8741, 0.6727], ["O", 0.4011, 0.4052, 0.5776], ["O", 0.4665, 0.2772, 0.9486], ["O", 0.7639, 0.5613, 0.9564], ["Ga", 0.5647, 0.6565, 0.5743], ["Zr", 0.7861, 0.9397, 0.7683], ["Ga", 0.0721, 0.151, 0.6042], ["Zr", 0.5186, 0.718, 0.8468], ["O", 0.7629, 0.0532, 0.7214], ["O", 0.9183, 0.5649, 0.7875], ["O", 0.9045, 0.762, 0.641], ["O", 0.6291, 0.5179, 0.5457], ["O", 0.5809, 0.7331, 0.9638], ["O", 0.1776, 0.0915, 0.7975], ["Zr", 0.2098, 0.2601, 0.8324], ["Zr", 0.4899, 0.0302, 0.8097], ["O", 0.6466, 0.5964, 0.4536], ["O", 0.5172, 0.1825, 0.7773], ["O", 0.5301, 0.7702, 0.7226], ["O", 0.3763, 0.8882, 0.6595], ["O", 0.7675, 0.2727, 0.4889], ["Zr", 0.0149, 0.6467, 0.5924], ["Ga", 0.3726, 0.8524, 0.5211], ["O", 0.6543, 0.6655, 0.8006], ["O", 0.5906, 0.2372, 0.5537], ["O", 0.1728, 0.6163, 0.7722], ["O", 0.7626, 0.7908, 0.482], ["Ga", 0.2943, 0.1571, 0.5398], ["Ga", 0.7136, 0.0584, 0.9007], ["Zr", 0.4618, 0.4258, 0.6464], ["O", 0.8788, 0.8051, 0.8133], ["O", 0.8864, 0.369, 0.9837], ["Ga", 0.17, 0.5865, 0.7124], ["O", 0.4519, 0.5818, 0.8791], ["O", 0.279, 0.0559, 0.9489], ["O", 0.9125, 0.0032, 0.652], ["Ga", 0.2891, 0.526, 0.8012], ["O", 0.1171, 0.6222, 0.4503], ["O", 0.0433, 0.3046, 0.8018], ["Ga", 0.4325, 0.1723, 0.8991], ["Zr", 0.8066, 0.4793, 0.5196], ["O", 0.8588, 0.006, 0.8738], ["O", 0.6019, 0.9953, 0.6331], ["O", 0.963, 0.1046, 0.5599], ["Ga", 0.1498, 0.1319, 0.9207], ["O", 0.9183, 0.7909, 0.9677], ["O", 0.4817, 0.4262, 0.4809], ["O", 0.0642, 0.2025, 0.8732], ["O", 0.1851, 0.2504, 0.5745], ["O", 0.952, 0.5001, 0.6345], ["Ga", 0.3716, 0.7711, 0.7456], ["O", 0.4908, 0.3177, 0.8672], ["O", 0.69, 0.8041, 0.6623], ["O", 0.311, 0.3631, 0.7805], ["Ga", 0.5545, 0.1522, 0.61], ["O", 0.0444, 0.1825, 0.962], ["O", 0.7571, 0.2146, 0.8769], ["O", 0.8407, 0.3535, 0.5657], ["O", 0.8071, 0.2925, 0.7973]]}, "structure_after_r2scan": {"lattice_angstrom": [[10.88, 0.0, 0.0], [0.0, 10.88, 0.0], [0.0, 0.0, 31.129]], "sites_fractional": [["Si", 0.0207, 0.0163, 0.43], ["Si", 0.2339, 0.2138, 0.442], ["Si", 0.0184, 0.5206, 0.4343], ["Si", 0.2193, 0.7296, 0.4377], ["Si", 0.525, 0.0057, 0.4411], ["Si", 0.7247, 0.2228, 0.4388], ["Si", 0.5282, 0.5035, 0.4384], ["Si", 0.7252, 0.7186, 0.4374], ["Si", 0.1323, 0.369, 0.3981], ["Si", 0.3776, 0.1145, 0.3975], ["Si", 0.1265, 0.87, 0.3901], ["Si", 0.3787, 0.6232, 0.3993], ["Si", 0.6265, 0.367, 0.3927], ["Si", 0.8726, 0.1275, 0.3935], ["Si", 0.6213, 0.8642, 0.3943], ["Si", 0.8767, 0.6272, 0.3925], ["Si", 0.0015, 0.2533, 0.3508], ["Si", 0.2537, 0.9985, 0.3495], ["Si", 0.997, 0.7503, 0.3478], ["Si", 0.2535, 0.4977, 0.3524], ["Si", 0.4962, 0.2446, 0.3505], ["Si", 0.7484, 0.9959, 0.3507], ["Si", 0.4938, 0.7467, 0.3502], ["Si", 0.7511, 0.4978, 0.3497], ["Si", 0.125, 0.125, 0.3058], ["Si", 0.375, 0.375, 0.3058], ["Si", 0.125, 0.625, 0.3058], ["Si", 0.375, 0.875, 0.3058], ["Si", 0.625, 0.125, 0.3058], ["Si", 0.875, 0.375, 0.3058], ["Si", 0.625, 0.625, 0.3058], ["Si", 0.875, 0.875, 0.3058], ["Si", 0.0, 0.0, 0.2621], ["Si", 0.25, 0.25, 0.2621], ["Si", 0.0, 0.5, 0.2621], ["Si", 0.25, 0.75, 0.2621], ["Si", 0.5, 0.0, 0.2621], ["Si", 0.75, 0.25, 0.2621], ["Si", 0.5, 0.5, 0.2621], ["Si", 0.75, 0.75, 0.2621], ["Si", 0.125, 0.375, 0.2184], ["Si", 0.375, 0.125, 0.2184], ["Si", 0.125, 0.875, 0.2184], ["Si", 0.375, 0.625, 0.2184], ["Si", 0.625, 0.375, 0.2184], ["Si", 0.875, 0.125, 0.2184], ["Si", 0.625, 0.875, 0.2184], ["Si", 0.875, 0.625, 0.2184], ["Si", 0.0, 0.25, 0.1748], ["Si", 0.25, 0.0, 0.1748], ["Si", 0.0, 0.75, 0.1748], ["Si", 0.25, 0.5, 0.1748], ["Si", 0.5, 0.25, 0.1748], ["Si", 0.75, 0.0, 0.1748], ["Si", 0.5, 0.75, 0.1748], ["Si", 0.75, 0.5, 0.1748], ["Si", 0.125, 0.125, 0.1311], ["Si", 0.375, 0.375, 0.1311], ["Si", 0.125, 0.625, 0.1311], ["Si", 0.375, 0.875, 0.1311], ["Si", 0.625, 0.125, 0.1311], ["Si", 0.875, 0.375, 0.1311], ["Si", 0.625, 0.625, 0.1311], ["Si", 0.875, 0.875, 0.1311], ["Si", 0.9985, 0.0017, 0.0851], ["Si", 0.2498, 0.252, 0.0855], ["Si", 0.0043, 0.4952, 0.0894], ["Si", 0.2471, 0.7562, 0.0862], ["Si", 0.4982, 0.0052, 0.0887], ["Si", 0.7448, 0.252, 0.0855], ["Si", 0.4982, 0.502, 0.0848], ["Si", 0.7495, 0.7507, 0.0876], ["Si", 0.1241, 0.3776, 0.0413], ["Si", 0.3788, 0.1283, 0.0423], ["Si", 0.1265, 0.8834, 0.0391], ["Si", 0.3722, 0.6322, 0.042], ["Si", 0.6247, 0.3812, 0.0383], ["Si", 0.868, 0.1241, 0.0411], ["Si", 0.6236, 0.882, 0.046], ["Si", 0.8791, 0.6199, 0.0485], ["Si", 0.9786, 0.2663, 1.0], ["Si", 0.2834, 0.9858, 0.9962], ["Si", 0.0068, 0.7333, 0.0039], ["Si", 0.218, 0.5371, 1.0], ["Si", 0.516, 0.2347, 0.9959], ["Si", 0.7167, 0.0217, 0.9974], ["Si", 0.4859, 0.779, 0.0021], ["Si", 0.7863, 0.4825, 0.9999], ["O", 0.398, 0.865, 0.85], ["O", 0.8984, 0.7136, 0.8869], ["O", 0.8716, 0.6038, 0.5496], ["Ga", 0.0581, 0.068, 0.7544], ["Zr", 0.0004, 0.725, 0.7676], ["O", 0.7311, 0.4823, 0.8601], ["O", 0.2366, 0.4522, 0.8514], ["O", 0.5728, 0.4342, 0.7844], ["O", 0.6314, 0.4541, 0.6313], ["O", 0.845, 0.8013, 0.7309], ["O", 0.1215, 0.114, 0.4512], ["Ga", 0.3165, 0.7289, 0.6302], ["O", 0.5066, 0.7283, 0.5218], ["O", 0.4943, 0.9443, 0.4901], ["Zr", 0.9656, 0.87, 0.8644], ["Zr", 0.7691, 0.8985, 0.6092], ["Zr", 0.3589, 0.4339, 0.9028], ["O", 0.0347, 0.6959, 0.7039], ["Zr", 0.0407, 0.8696, 0.6642], ["O", 0.4785, 0.251, 0.647], ["O", 0.9235, 0.0442, 0.7935], ["O", 0.2461, 0.8066, 0.4819], ["O", 0.1445, 0.0127, 0.628], ["O", 0.7239, 0.9902, 0.549], ["Zr", 0.7659, 0.1794, 0.5471], ["Zr", 0.7471, 0.7368, 0.9394], ["Ga", 0.5109, 0.3803, 0.5331], ["O", 0.119, 0.9683, 0.8841], ["O", 0.727, 0.573, 0.7103], ["O", 0.465, 0.449, 0.7108], ["Zr", 0.9256, 0.3626, 0.7513], ["Zr", 0.5764, 0.5885, 0.7434], ["O", 0.2296, 0.4309, 0.6423], ["O", 0.2989, 0.6761, 0.6969], ["Zr", 0.0295, 0.9539, 0.5297], ["Zr", 0.9033, 0.1841, 0.8377], ["O", 0.5504, 0.0661, 0.8773], ["Zr", 0.2336, 0.9418, 0.8333], ["O", 0.4454, 0.6226, 0.6172], ["O", 0.0728, 0.9236, 0.7253], ["O", 0.6217, 0.1322, 0.9816], ["Ga", 0.8648, 0.1459, 0.6832], ["O", 0.3371, 0.1078, 0.846], ["O", 0.1005, 0.8205, 0.8168], ["Zr", 0.6486, 0.3436, 0.8368], ["O", 0.382, 0.8763, 0.9844], ["O", 0.2965, 0.2393, 0.4893], ["Zr", 0.791, 0.3729, 0.6303], ["O", 0.1367, 0.5483, 0.5655], ["O", 0.281, 0.49, 0.9554], ["O", 0.1982, 0.0149, 0.5411], ["O", 0.3266, 0.8254, 0.5744], ["O", 0.3527, 0.9213, 0.7718], ["O", 0.0701, 0.4407, 0.7126], ["O", 0.6288, 0.1114, 0.4526], ["Ga", 0.7976, 0.7045, 0.6853], ["O", 0.6676, 0.7405, 0.8778], ["O", 0.3925, 0.096, 0.581], ["O", 0.9875, 0.2482, 0.6397], ["Ga", 0.0673, 0.3916, 0.656], ["Ga", 0.6427, 0.8507, 0.5204], ["O", 0.7371, 0.1933, 0.6149], ["Zr", 0.7959, 0.6374, 0.8365], ["O", 0.6766, 0.7678, 0.5747], ["Ga", 0.2257, 0.4185, 0.5809], ["O", 0.9364, 0.4695, 0.4738], ["O", 0.1465, 0.7443, 0.6291], ["O", 0.9906, 0.192, 0.724], ["Ga", 0.4571, 0.3342, 0.7565], ["O", 0.7364, 0.9614, 0.9479], ["Ga", 0.2963, 0.9708, 0.6028], ["O", 0.1107, 0.6354, 0.9848], ["O", 0.9602, 0.9495, 0.4721], ["O", 0.402, 0.6465, 0.786], ["O", 0.6301, 0.9333, 0.8005], ["O", 0.9649, 0.835, 0.5704], ["O", 0.2644, 0.2577, 0.8982], ["O", 0.8201, 0.3195, 0.6941], ["Ga", 0.5345, 0.873, 0.6673], ["O", 0.3924, 0.4004, 0.5747], ["O", 0.4588, 0.2738, 0.9485], ["O", 0.7546, 0.564, 0.9573], ["Ga", 0.5576, 0.6444, 0.5712], ["Zr", 0.7812, 0.9436, 0.7654], ["Ga", 0.0641, 0.1472, 0.6015], ["Zr", 0.5088, 0.7183, 0.8454], ["O", 0.7597, 0.059, 0.7194], ["O", 0.9088, 0.5678, 0.7861], ["O", 0.8956, 0.7538, 0.6398], ["O", 0.6241, 0.506, 0.5447], ["O", 0.5743, 0.7403, 0.9624], ["O", 0.1742, 0.0928, 0.7948], ["Zr", 0.2029, 0.2603, 0.831], ["Zr", 0.4826, 0.0307, 0.8079], ["O", 0.6509, 0.5891, 0.4537], ["O", 0.5095, 0.1849, 0.7763], ["O", 0.5216, 0.7716, 0.719], ["O", 0.3704, 0.8847, 0.653], ["O", 0.7636, 0.2753, 0.4874], ["Zr", 0.0024, 0.6456, 0.5907], ["Ga", 0.3741, 0.8298, 0.5173], ["O", 0.6428, 0.6668, 0.7986], ["O", 0.5826, 0.2322, 0.552], ["O", 0.1618, 0.6124, 0.7706], ["O", 0.7529, 0.7902, 0.4819], ["Ga", 0.2834, 0.1621, 0.54], ["Ga", 0.7069, 0.0628, 0.9], ["Zr", 0.4527, 0.4242, 0.6441], ["O", 0.8699, 0.8073, 0.8104], ["O", 0.8802, 0.3729, 0.9842], ["Ga", 0.1622, 0.5856, 0.7105], ["O", 0.4388, 0.5834, 0.8769], ["O", 0.2627, 0.0548, 0.95], ["O", 0.9019, 0.999, 0.6492], ["Ga", 0.2799, 0.5264, 0.8001], ["O", 0.1188, 0.6236, 0.4512], ["O", 0.0348, 0.303, 0.7997], ["Ga", 0.4275, 0.1749, 0.8977], ["Zr", 0.8001, 0.477, 0.5161], ["O", 0.8489, 0.0099, 0.871], ["O", 0.6, 0.9942, 0.6296], ["O", 0.9519, 0.1037, 0.5583], ["Ga", 0.1414, 0.1371, 0.9208], ["O", 0.9103, 0.7868, 0.9683], ["O", 0.4749, 0.4261, 0.4787], ["O", 0.0584, 0.2003, 0.8711], ["O", 0.1735, 0.2551, 0.5736], ["O", 0.947, 0.4964, 0.6318], ["Ga", 0.3642, 0.7738, 0.7425], ["O", 0.4844, 0.3204, 0.8668], ["O", 0.6812, 0.7993, 0.6575], ["O", 0.3034, 0.3635, 0.7794], ["Ga", 0.5459, 0.1473, 0.6076], ["O", 0.031, 0.1911, 0.9594], ["O", 0.7503, 0.2188, 0.8755], ["O", 0.8335, 0.3529, 0.5636], ["O", 0.7982, 0.2926, 0.7953]]}, "definitions": "The barrier for holes is the channel's valence edge less the insulator's, and that for electrons is the insulator's conduction edge less the channel's. By our own rule, the glass's valence edge passes over one filled level for every 20 anions, which in oxides usually puts it 0.2 to 0.7 eV under the highest, and with nitrogen can put it further. Its conduction edge passes over up to as many empty levels that are spread over fewer than ten atoms.", "run_times": ["r²SCAN and HSE06 on the channel's crystal in our DFT code (8 atoms): 26 s on 16 vCPUs (Intel Xeon).", "melt, quench and vibrations of the glass with PET-MAD, 6 runs (110 atoms): 1,661 to 1,994 s each on 4 vCPUs (AMD EPYC).", "r²SCAN relaxation of the glass in our DFT code, 6 runs (110 atoms): 145 to 671 s each on 16 vCPUs (AMD EPYC, Intel Xeon).", "levels of the glass in our DFT code, once with HSE06 and twice with dielectric-dependent PBE0, 6 runs (110 atoms): 253 to 833 s each on 16 vCPUs (AMD EPYC, Intel Xeon).", "melt and quench of the insulator on the channel with PET-MAD, 10 runs (225 atoms): 524 to 4,263 s each on 16 vCPUs (AMD EPYC, Intel Xeon).", "r²SCAN relaxation of the stack in our DFT code, 10 runs (225 atoms): 113 to 406 s each on 16 vCPUs (AMD EPYC, Intel Xeon)."]}